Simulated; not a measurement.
{"formula": "Na2CN2", "space_group": "C2/m", "property": "surface energy and band edges", "of": {"face": "(0 0 1)", "termination": "Na, with N at 0.42 Å beneath it as cut"}, "method": {"name": "r²SCAN on a slab, with HSE06 for the band edges that are marked so", "program": "our DFT code", "known_error": "In our tests on ten faces, ionisation energies were on average 0.4 eV off in HSE06 and 0.8 in r²SCAN, and up to 1.1 and 1.7 too low (MgO), and seven faces' affinities 0.3 and 0.4 eV off on average, and up to 0.9 and 1.2; the surface energy is untested."}, "notes": ["The cut breaks 16.1 Na–N (2.40 Å) bonds per nm², for the two new faces together.", "The slab is bare and stoichiometric. A learned potential (PET-OMat) chose its cut and starting positions, from which r²SCAN relaxed it, with its middle held. A reconstruction may have been missed.", "The remaining notes are on the crystal's structure and ground state.", "The gap in r²SCAN is typically 20 to 30% too narrow, by our tests."], "caution": "The crystal's structure or ground state is in some doubt; see the notes after the results.", "values": {"surface_energy_J_per_m2": 0.41, "ionisation_energy_eV": 3.41, "electron_affinity_eV": -0.34, "ionisation_energy_hse06_eV": 3.96, "electron_affinity_hse06_eV": -0.56, "tensile_surface_stress_averaged_over_directions_N_per_m": 0.8, "outer_atoms_move_out_from_slab_middle_A": {"Na": -0.07}}, "structure": {"cell": {"a": 5.016, "b": 4.953, "c": 5.439, "beta": 108.99}, "sites": [["Na", "4i", 0.3224, 0, 0.693], ["C", "2a", 0, 0, 0], ["N", "4i", 0.1625, 0, 0.2259]], "relaxed_in": "r²SCAN", "starting_structure": "a calculated one from the Materials Project", "slab": {"atoms": 20, "thickness_A": 20.6, "surface_cell": {"a": 3.52, "b": 3.52, "gamma": 90.7}}}, "ground_state": {"method": "r²SCAN", "program": "our DFT code", "energy_above_hull_meV_per_atom": 0, "magnetic_order": "none"}, "notes_on_the_results": {"notes": ["The slab's lowest empty level lies 0.7 eV below the crystal's conduction band. It isn't counted as a state of the face, since it is bound by under 0.7 eV, if at all, and so probably spreads into the vacuum.", "The remaining notes are on the crystal's structure and ground state.", "Only estimates put some other structures of this formula higher, so one may still be lower. They rest partly on a stored DFT result in ABINIT's r²SCAN, shifted by a fit to the scale of our DFT code's r²SCAN, and partly on a structure that a learned potential relaxed, and DFT didn't."]}, "run_times": {"this_property": ["The learned potential PET-OMat, first guess at the structure, which DFT may not use (5 atoms): 7 s on 4 vCPUs (Intel Xeon).", "The learned potential PET-OMat, screening and relaxations of candidate slabs, 3 runs (at most 128 atoms): from 28 s (1 face) to 2.8 min (13 faces) on 16 vCPUs (Intel Xeon), summing to 4.1 min.", "Our DFT code, r²SCAN relaxation in a fixed cell, 6 runs (cell with vacuum): from 7 s (20 atoms, 25 k-points, 2 steps) to 13 s (45 atoms, 16 k-points, 2 steps) on 16 vCPUs (AMD EPYC), summing to 62 s.", "Our DFT code, r²SCAN single point, 3 runs (cell with vacuum): from 7 s (30 atoms, 25 k-points) to 11 s (45 atoms, 25 k-points) on 16 vCPUs (AMD EPYC), summing to 28 s.", "Our DFT code, r²SCAN single point, 9 runs: from 6 s (5 atoms, 250 k-points) to 19 s (30 atoms, 9 k-points, cell with vacuum) on 4 vCPUs (AMD EPYC), summing to 1.8 min.", "Our DFT code, r²SCAN single point with band energies, 3 runs (cell with vacuum): from 8 s (20 atoms, 36 k-points, bands at 43 k-points) to 26 s (45 atoms, 25 k-points, bands at 24 k-points) on 16 vCPUs (AMD EPYC), summing to 57 s.", "Our DFT code, r²SCAN single point with band energies, 2 runs (5 atoms, bands at 1 k-point): 5 s (96 k-points) and 5 s (147 k-points) on 4 vCPUs (AMD EPYC).", "Our DFT code, HSE06 single point with band energies (5 atoms, 96 k-points, bands at 2 k-points): 7 s on 16 vCPUs (AMD EPYC).", "Our DFT code, HSE06 single point, 3 runs (cell with vacuum): from 12 s (15 atoms, 16 k-points) to 22 s (30 atoms, 9 k-points) on 16 vCPUs (AMD EPYC), summing to 52 s.", "Together these used 2.2 vCPU-hours.", "These runs were for 3 cuts of its faces together."]}}